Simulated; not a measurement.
{"formula": "Gd2Ir2O7", "space_group": "Fd-3m", "property": "electric field gradients and quadrupole couplings", "method": {"name": "r²SCAN", "program": "dft", "known_error": "These runs use the DFT code's usual PAW data, as the ground state did."}, "notes": ["The gradients are for atoms at rest. Vzz is the tensor's principal value of largest size. A coupling is the size of eQVzz/h, for the isotope's tabulated quadrupole moment Q (Stone, IAEA, INDC(NDS)-0833, 2021). A site's number counts its element's sites in the structure's order.", "Spin–orbit coupling is left out, which can move the gradients at and beside Gd and Ir. In our tests it moved some heavy elements' by next to nothing, and Bi's in Bi₂Se₃ by over half.", "The gradient at Gd is less sure than the known error says: in our tests on three metals, Gd's was 0.4 to 1.6 times the measured one.", "The gradients are those of the magnetic state, whose order, uneven filling of the orbitals or slight distortion can give a site a gradient or an asymmetry that the structure's symmetry forbids. Where it makes a site's atoms differ, the largest is given. An NQR line leaves out the hyperfine field of that order, which would split it.", "The gradient at Ir depends on how its open d shell is filled, which spin–orbit coupling, left out here, can change. In our tests on four salts of Fe with nearly degenerate d orbitals, the splittings were mostly 1.6 to 3 times too large.", "The remaining notes are on the crystal's structure and ground state.", "Without a U, r²SCAN can turn an insulating oxide or halide with moments into a metal.", "The magnetic orders were compared without spin–orbit coupling, which is strong on Ir, and can change which is lowest.", "r²SCAN can give a metal moments that are too large, or that the real one lacks, and can choose the wrong order."], "caution": "Some of these results are doubtful; see the notes after them.", "values": {"sites": {"Gd": {"Vzz_1e21_V_per_m2": -23.1, "asymmetry": 0.0, "isotope": "155Gd", "quadrupole_coupling_size_MHz": 710, "highest_NQR_line_MHz": 355}, "Ir": {"Vzz_1e21_V_per_m2": -11.2, "asymmetry": 0.0, "Vzz_axis": "along ⟨111⟩", "isotope": "191Ir", "quadrupole_coupling_size_MHz": 220, "highest_NQR_line_MHz": 110}, "O1": {"Vzz_1e21_V_per_m2": 0.0}, "O2": {"Vzz_1e21_V_per_m2": 7.75, "asymmetry": 0.6, "isotope": "17O", "quadrupole_coupling_size_MHz": 4.8, "highest_NQR_line_MHz": 1.35}}}, "structure": {"origin_choice": 2, "cell": {"a": 10.249}, "sites": [["Gd", "16c", 0, 0, 0], ["Ir", "16d", 0.5, 0.5, 0.5], ["O", "8a", 0.125, 0.125, 0.125], ["O", "48f", 0.4151, 0.125, 0.125]], "relaxed_in": "r²SCAN", "starting_structure": "a guess, made by putting other elements into another crystal's structure, and relaxing or resizing it with learned potentials"}, "ground_state": {"method": "r²SCAN", "program": "dft", "energy_above_hull_meV_per_atom": 0, "magnetic_order": "ferromagnetic", "kind_of_order_is_decided_in_this_method": false}, "notes_on_the_results": {"notes": ["Among the atoms of Ir, Vzz lies along 4 different directions.", "By Löwdin's projections in the DFT code, Ir's d orbitals hold 7.02 electrons, and dxy + dx²−y² − (dxz + dyz)/2 − dz² is −0.42, with z along the axis of Vzz. These counts move charge from anions to cations, so they compare only between sites with like neighbours, and to about 0.03 electron. A positive imbalance makes Vzz more positive, but uneven p orbitals, which aren't counted, often outweigh it.", "The gradient at Ir is less sure than the known error says.", "At Gd and O2, a coarser mesh of k-points may change the gradient by up to a quarter, or by 0.04 × 10²¹ V/m² where it is small.", "The remaining notes are on the crystal's structure and ground state.", "The magnetic order is undecided, since the lowest states are too close to rank with confidence.", "The Ir ions lie on a symmetry axis and, by a rough count from the net moment, may have their d level partly filled, and no run started from a Jahn–Teller distortion that alternates from ion to ion. So r²SCAN could have missed a gap that needs such a distortion, or an order of the orbitals or charges."]}, "run_times": {"this_property": ["r²SCAN single point with electric field gradients (22 atoms, 9×9×9 k-mesh, spin-polarised): 1.7 min on 4 vCPUs (Intel Xeon).", "r²SCAN single point with electric field gradients on a coarser k-mesh as a check (22 atoms, 7×7×7 k-mesh, spin-polarised): 82 s on 4 vCPUs (Intel Xeon).", "r²SCAN single point (22 atoms, 432 k-points, spin-polarised): 35 s on 16 vCPUs (AMD EPYC).", "Together these used 22 vCPU-minutes."]}}